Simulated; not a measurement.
{"formula": "Hf4Ir5Zn", "space_group": "P4/mmm", "property": "plasma frequency and Fermi velocity", "method": {"name": "r²SCAN", "program": "The DFT code and BoltzTraP2 26.3.1", "known_error": "In our tests on 28 metals, its plasma frequencies missed the measured ones by 13% in the median and were mostly too high, most of all in the magnets Fe and FeSn, at 1.7 and 2.6 times the measured."}, "notes": ["BoltzTraP2 interpolated the bands from 128 irreducible k-points. The sums over the Fermi surface are at 300 K, without spin–orbit coupling. The plasma frequency is Drude's, unscreened. All electrons are taken to have one mean free path λ, which isn't calculated. Correlations that make electrons heavier are left out."], "structure": {"cell": {"a": 3.325, "c": 15.111}, "sites": [["Hf", "2g", 0, 0, 0.1039], ["Hf", "2g", 0, 0, 0.3137], ["Ir", "1c", 0.5, 0.5, 0], ["Ir", "2h", 0.5, 0.5, 0.2046], ["Ir", "2h", 0.5, 0.5, 0.4073], ["Zn", "1b", 0, 0, 0.5]], "relaxed_in": "r²SCAN", "starting_structure": "a calculated one from the Alexandria database"}, "values": {"plasma_frequency_eV": 5.11, "rms_fermi_velocity_1e5_m_per_s": 5.68, "resistivity_times_mean_free_path_1e-16_ohm_m2": 11.1, "lowest_plasma_frequency_eV": 1.18, "highest_plasma_frequency_eV": 6.21, "resistivity_times_mean_free_path_along_best_axis_1e-16_ohm_m2": 7.59, "resistivity_times_mean_free_path_along_worst_axis_1e-16_ohm_m2": 151}, "ground_state": {"method": "r²SCAN", "program": "dft", "energy_above_hull_meV_per_atom": 66, "magnetic_order": "none"}, "notes_on_the_results": {"notes": ["The plasma frequency is 6.21 eV in the ab plane and 1.18 along c, with a root mean square of 5.11. On their own k-mesh, these sums have 0.52 states per eV and atom at the Fermi level.", "The resistivity times λ is 7.59 × 10⁻¹⁶ Ω m² in the ab plane and 151 along c, with a harmonic mean of 11.1."]}, "run_times": {"this_property": ["r²SCAN single point with band energies (10 atoms, 288 k-points, bands at 63 k-points): 17 s on 4 vCPUs (AMD EPYC).", "r²SCAN single point with band energies, 2 runs (10 atoms, 288 k-points): 8 s (bands at 128 k-points) and 15 s (bands at 320 k-points) on 16 vCPUs (AMD EPYC).", "BoltzTraP2, band interpolation and Boltzmann transport, 2 runs (10 atoms, 8 bands): 5 s (63 irreducible k-points) and 7 s (128 irreducible k-points) on 4 vCPUs (AMD EPYC).", "Together these used 8.1 vCPU-minutes."]}}